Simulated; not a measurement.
{"material": "amorphous SiO₂/largely crystalline HfO₂ with an oxide layer of Ba, at 10.9×10¹⁴ cations/cm²", "family": "thinner and thicker dipole layers between amorphous silica and largely crystalline hafnia", "design": {"dopant": "Ba", "codopant": null, "share": 50, "cations": 12}, "added_cations_1e14_per_cm2": {"Ba": 10.88}, "method": "Learned potentials made this structure. NEP89 quenched the two films, and PET-MAD relaxed them, and then, with every mass set to 25 u, melted the middle of the stack at 5000 K, held it at 3200 K for 4.5 ps, cooled it to 1400 K in 9 ps and then to 100 K, and relaxed it. r²SCAN at 500 eV (PAW, Γ point, dipole correction) then relaxed it for up to 12 steps, towards 0.12 eV/Å. Atoms tagged 0 stayed where the potentials put them, and those tagged 2 moved as one body. The undoped stacks' and crystalline oxides' values were calculated beforehand in the DFT code, with the same PAW files. A threshold shift is the vacuum step of a blank, which is the same stack with a layer of HfO₂, less this stack's. The blank's layer has as many cations as this one. What HSE06 adds to the blank is taken from a blank with eight. No cell was tested for whether bonds still join the silica to the hafnia.", "check_against_measurements": "At this dose the method failed its check. With La, Al and Y, mean shifts from the blank were 0.37 V off, where predicting no shift gives 0.29, though the three came out in the measured order. From the stack with no layer, which wasn't the check's zero, they were 0.20 V off. The measured values were interpolated or scaled from other doses, and the other elements and quantities are unchecked at this one. No measured shift was compared for Ba.", "limits": "There is no silicon channel, gate metal or fixed charge, and the layer was put at the interface by hand. The potentials have no explicit long-range electrostatics. PET-MAD's energies favour large dipoles more than r²SCAN's do, so it probably exaggerates differences between layers. The slab's free faces can set its gap. The melt's height is fixed by an assumed volume for each oxide, which the added thickness mostly repeats.", "note": "This is one small glass. Its step scatters from glass to glass by 0.6 to 1.2 V, depending on the layer, so only the mean of many is a prediction. A state's shares are as the DFT code divides it among the atoms, and another division would give other shares.", "zero_of_the_shifts": "The blank only adds HfO₂ to HfO₂, which should shift nothing, yet its vacuum step lies 0.41 ± 0.05 V from that of the stack with no layer, for an unknown cause. So the zero of these shifts is unsure by about that much, and those from the blank were mostly more negative than the measured ones.", "threshold_shift_of_all_cells_V": {"mean": -1.905, "standard_error": 0.092, "cells": 128, "mean_from_the_stack_with_no_layer": -1.495}, "r2SCAN": {"vacuum_step_hafnia_less_silica_eV": -1.137, "slab_gap_eV": 2.979, "highest_filled_state_shares": {"O": 0.9, "Si": 0.0, "Hf": 0.0, "Ba": 0.1}, "lowest_empty_state_shares": {"O": 0.39, "Si": 0.0, "Hf": 0.61, "Ba": 0.0}, "threshold_shift_V": -0.709, "largest_force_left_eV_per_angstrom": 0.098, "dopants": {"Ba": {"effective_coordination_number": 5.11, "oxygen_bond_angstrom": 2.674, "share_of_its_oxygens_on_Si": 0.57, "share_of_its_oxygens_on_Hf": 0.37}}, "Si_O_Si_bridges": 41, "oxygens_on_one_Si": 14, "O_O_bonds": 0}, "structure_from_the_learned_potentials": {"cell_angstrom": [10.5, 10.5, 31.0], "elements": "O O Si O O O O Si Si O O Si O O O Si O O Si Si Si O O Si O O O Si O O Si Si O O O O O Si Si O O O Si Si O O Si O O Si O O O O O O O O O Si O Si Si O O O O Si Si O O Si O Hf O Hf O Hf Hf O O Hf Hf O O O O Hf O O O O O O O Hf O Hf O Hf O Hf O O Hf O O Hf O O O Hf O Hf O O O O O Hf O O O Hf O O O O Hf Hf O Hf Hf Hf O O O Hf O O O O O Hf Ba Ba Ba O O O Ba Ba Ba O Ba O O O O Ba O Ba O Ba O O Ba Ba", "tags": "011101000101001110010010000011001100010010101110111010100001101011110111112211121121222211222112111112122111222222221111121112121221121222211222111111111111111111111111", "positions_angstrom": [[2.293, 9.936, 7.093], [7.597, 0.626, 10.095], [5.489, 7.934, 12.102], [2.686, 5.554, 10.591], [10.026, 10.475, 7.298], [1.798, 9.637, 16.854], [7.614, 9.796, 5.989], [3.198, 8.731, 6.498], [0.568, 2.601, 8.566], [4.223, 1.263, 12.452], [9.346, 1.275, 5.201], [3.942, 0.019, 11.459], [1.461, 1.271, 8.574], [9.196, 4.045, 5.333], [5.585, 3.415, 12.479], [6.594, 6.334, 9.718], [4.994, 6.69, 12.924], [6.15, 9.936, 8.145], [1.002, 10.329, 7.992], [6.772, 4.18, 11.611], [3.392, 6.002, 7.375], [3.493, 7.612, 7.651], [6.735, 8.695, 12.962], [0.441, 7.893, 5.698], [5.853, 1.203, 6.183], [0.282, 7.858, 7.34], [1.754, 5.787, 7.441], [6.083, 5.442, 6.64], [10.399, 8.336, 15.404], [4.823, 0.277, 10.142], [0.398, 6.431, 8.15], [9.341, 2.633, 6.122], [5.952, 5.099, 10.55], [3.677, 3.149, 10.624], [2.081, 8.043, 5.426], [0.166, 2.857, 7.024], [4.703, 9.292, 6.017], [2.992, 4.271, 9.677], [6.062, 10.117, 6.528], [10.09, 9.16, 5.117], [2.986, 3.355, 13.288], [6.029, 2.026, 8.644], [6.491, 9.041, 14.628], [9.2, 10.286, 5.893], [0.838, 9.45, 9.352], [1.5, 3.731, 9.23], [1.251, 9.341, 10.961], [9.614, 5.577, 7.554], [4.749, 4.607, 20.098], [4.057, 2.909, 12.218], [9.745, 2.305, 9.483], [6.267, 6.156, 8.083], [7.764, 4.703, 12.739], [4.55, 5.86, 6.173], [2.325, 0.034, 11.263], [10.116, 6.56, 5.186], [7.469, 5.895, 5.867], [5.995, 3.833, 6.644], [8.076, 2.392, 7.101], [6.146, 0.588, 9.321], [5.941, 7.693, 10.507], [9.087, 5.544, 5.978], [8.591, 1.933, 10.606], [3.85, 4.76, 8.344], [2.047, 7.954, 11.182], [0.631, 5.919, 12.312], [8.145, 6.486, 9.922], [1.428, 6.463, 11.066], [6.465, 2.39, 7.126], [7.542, 3.139, 10.634], [0.428, 6.591, 9.719], [0.807, 8.33, 16.724], [6.461, 4.569, 22.219], [8.06, 0.635, 21.773], [4.686, 0.538, 23.874], [8.178, 1.8, 25.452], [1.063, 10.116, 19.953], [1.366, 6.035, 21.748], [2.825, 3.278, 20.45], [6.424, 2.951, 25.881], [0.672, 1.97, 15.21], [6.531, 8.623, 20.374], [9.924, 4.386, 24.35], [5.292, 4.738, 16.667], [4.686, 5.788, 23.868], [9.931, 0.509, 25.827], [1.175, 0.543, 23.869], [4.68, 7.047, 25.45], [4.949, 9.323, 15.082], [1.279, 4.814, 20.197], [9.934, 8.201, 25.88], [8.182, 8.516, 24.066], [4.683, 8.515, 24.061], [6.494, 9.803, 22.23], [6.606, 2.833, 18.53], [4.679, 1.8, 25.453], [8.54, 2.326, 20.828], [4.639, 5.769, 21.739], [9.905, 10.145, 22.104], [6.498, 3.227, 20.468], [6.171, 7.06, 21.618], [1.176, 1.8, 25.451], [4.901, 9.873, 20.137], [1.175, 3.267, 24.06], [1.178, 7.051, 25.446], [2.931, 9.853, 22.218], [8.015, 4.781, 20.125], [4.743, 3.269, 17.846], [6.435, 0.51, 25.824], [4.678, 3.262, 24.058], [2.928, 5.758, 25.812], [9.931, 9.638, 24.353], [8.174, 5.793, 23.869], [2.927, 4.381, 24.347], [8.176, 3.266, 24.062], [1.17, 5.791, 23.866], [2.955, 4.533, 22.227], [6.955, 7.683, 15.409], [8.402, 7.532, 20.535], [9.925, 8.871, 20.01], [6.058, 8.033, 18.602], [2.928, 8.198, 25.878], [3.145, 6.953, 21.292], [4.627, 0.648, 21.648], [4.713, 1.785, 16.621], [6.429, 5.758, 25.826], [9.884, 4.968, 22.106], [6.428, 8.2, 25.883], [1.349, 0.527, 21.721], [6.434, 9.633, 24.355], [8.186, 0.542, 23.871], [9.938, 3.704, 20.201], [8.022, 5.95, 21.722], [6.427, 4.385, 24.352], [4.605, 2.14, 20.09], [9.926, 2.952, 25.88], [2.928, 0.509, 25.82], [8.18, 7.048, 25.454], [2.927, 2.95, 25.878], [8.082, 10.05, 20.004], [0.507, 7.589, 21.009], [1.181, 8.518, 24.056], [9.925, 5.759, 25.822], [2.932, 9.634, 24.353], [7.578, 6.174, 17.484], [9.756, 0.023, 14.068], [3.129, 0.786, 14.934], [6.342, 1.787, 21.899], [0.885, 2.266, 20.601], [10.394, 9.337, 11.781], [0.442, 3.417, 12.909], [7.067, 3.451, 14.905], [2.972, 8.355, 19.123], [7.39, 10.343, 15.032], [0.839, 1.328, 17.806], [4.358, 9.128, 12.096], [9.933, 3.516, 18.324], [8.917, 5.002, 15.529], [10.27, 8.412, 18.114], [0.681, 4.619, 16.484], [2.941, 1.822, 21.892], [8.751, 8.761, 9.805], [2.756, 3.192, 18.414], [8.936, 6.807, 13.683], [1.758, 7.011, 16.912], [9.262, 1.636, 12.006], [4.216, 6.754, 15.244], [6.346, 0.018, 17.452]]}, "structure_after_r2SCAN": {"cell_angstrom": [10.5, 10.5, 31.0], "elements": "O O Si O O O O Si Si O O Si O O O Si O O Si Si Si O O Si O O O Si O O Si Si O O O O O Si Si O O O Si Si O O Si O O Si O O O O O O O O O Si O Si Si O O O O Si Si O O Si O Hf O Hf O Hf Hf O O Hf Hf O O O O Hf O O O O O O O Hf O Hf O Hf O Hf O O Hf O O Hf O O O Hf O Hf O O O O O Hf O O O Hf O O O O Hf Hf O Hf Hf Hf O O O Hf O O O O O Hf Ba Ba Ba O O O Ba Ba Ba O Ba O O O O Ba O Ba O Ba O O Ba Ba", "tags": "011101000101001110010010000011001100010010101110111010100001101011110111112211121121222211222112111112122111222222221111121112121221121222211222111111111111111111111111", "positions_angstrom": [[2.293, 9.936, 7.093], [7.574, 0.611, 10.081], [5.591, 8.033, 12.014], [2.723, 5.542, 10.583], [10.026, 10.475, 7.298], [1.803, 9.767, 16.425], [7.614, 9.796, 5.989], [3.198, 8.731, 6.498], [0.568, 2.601, 8.566], [4.284, 1.271, 12.366], [9.346, 1.275, 5.201], [3.939, 0.014, 11.417], [1.461, 1.271, 8.574], [9.196, 4.045, 5.333], [5.614, 3.425, 12.422], [6.611, 6.366, 9.701], [5.259, 6.758, 12.865], [6.15, 9.936, 8.145], [1.002, 10.329, 7.992], [6.788, 4.177, 11.534], [3.392, 6.002, 7.375], [3.493, 7.612, 7.651], [6.827, 8.906, 12.762], [0.441, 7.893, 5.698], [5.853, 1.203, 6.183], [0.282, 7.858, 7.34], [1.754, 5.787, 7.441], [6.083, 5.442, 6.64], [10.537, 8.158, 15.116], [4.766, 0.255, 10.066], [0.398, 6.431, 8.15], [9.341, 2.633, 6.122], [5.96, 5.135, 10.52], [3.714, 3.126, 10.559], [2.081, 8.043, 5.426], [0.166, 2.857, 7.024], [4.703, 9.292, 6.017], [2.999, 4.261, 9.663], [6.062, 10.117, 6.528], [10.09, 9.16, 5.117], [2.995, 3.346, 13.194], [6.029, 2.026, 8.644], [6.658, 9.258, 14.43], [9.2, 10.286, 5.893], [0.866, 9.431, 9.328], [1.495, 3.733, 9.238], [1.274, 9.316, 10.928], [9.614, 5.577, 7.554], [4.934, 4.727, 19.663], [4.096, 2.915, 12.152], [9.747, 2.286, 9.478], [6.267, 6.156, 8.083], [7.855, 4.639, 12.612], [4.55, 5.86, 6.173], [2.311, 0.032, 11.278], [10.116, 6.56, 5.186], [7.469, 5.895, 5.867], [5.995, 3.833, 6.644], [8.076, 2.392, 7.101], [6.123, 0.585, 9.312], [5.972, 7.761, 10.41], [9.087, 5.544, 5.978], [8.561, 1.926, 10.574], [3.85, 4.76, 8.344], [2.103, 7.952, 11.141], [0.686, 5.931, 12.293], [8.165, 6.503, 9.93], [1.475, 6.464, 11.044], [6.465, 2.39, 7.126], [7.516, 3.132, 10.527], [0.454, 6.585, 9.717], [0.953, 8.362, 16.41], [6.618, 4.675, 21.81], [8.212, 0.733, 21.352], [4.846, 0.654, 23.454], [8.338, 1.916, 25.033], [1.207, 10.216, 19.556], [1.535, 6.142, 21.336], [2.955, 3.381, 20.028], [6.584, 3.067, 25.462], [0.688, 2.066, 14.984], [6.674, 8.705, 19.981], [10.084, 4.502, 23.931], [5.532, 4.89, 16.379], [4.846, 5.904, 23.448], [10.091, 0.626, 25.407], [1.335, 0.66, 23.45], [4.84, 7.164, 25.03], [5.129, 9.512, 14.935], [1.441, 4.922, 19.792], [10.094, 8.317, 25.46], [8.342, 8.632, 23.647], [4.843, 8.631, 23.642], [6.651, 9.906, 21.82], [6.79, 2.903, 18.145], [4.839, 1.916, 25.033], [8.704, 2.419, 20.411], [4.8, 5.868, 21.306], [10.057, 10.241, 21.697], [6.677, 3.331, 20.073], [6.33, 7.165, 21.249], [1.336, 1.917, 25.032], [5.102, 10.044, 19.714], [1.335, 3.384, 23.64], [1.338, 7.167, 25.027], [3.093, 9.967, 21.792], [8.171, 4.89, 19.73], [4.918, 3.42, 17.49], [6.595, 0.626, 25.405], [4.838, 3.378, 23.638], [3.088, 5.874, 25.392], [10.091, 9.754, 23.934], [8.334, 5.91, 23.45], [3.087, 4.497, 23.928], [8.336, 3.383, 23.642], [1.33, 5.907, 23.447], [3.129, 4.635, 21.811], [7.184, 7.929, 15.205], [8.537, 7.626, 20.116], [10.068, 8.969, 19.648], [6.089, 8.047, 18.279], [3.088, 8.314, 25.458], [3.304, 7.049, 20.867], [4.787, 0.782, 21.239], [4.956, 1.982, 16.214], [6.589, 5.874, 25.406], [10.042, 5.071, 21.703], [6.588, 8.316, 25.464], [1.502, 0.638, 21.309], [6.594, 9.75, 23.936], [8.346, 0.659, 23.451], [10.09, 3.831, 19.818], [8.173, 6.06, 21.316], [6.587, 4.501, 23.932], [4.77, 2.276, 19.705], [10.086, 3.068, 25.46], [3.088, 0.625, 25.4], [8.34, 7.164, 25.034], [3.087, 3.066, 25.458], [8.232, 10.144, 19.587], [0.628, 7.69, 20.667], [1.341, 8.634, 23.636], [10.085, 5.876, 25.402], [3.092, 9.75, 23.933], [7.851, 6.284, 17.16], [9.948, -0.024, 13.973], [3.216, 0.901, 14.777], [6.512, 1.895, 21.503], [1.023, 2.372, 20.2], [10.398, 9.276, 11.711], [0.418, 3.425, 12.75], [7.302, 3.309, 14.756], [3.157, 8.518, 18.755], [7.549, 10.578, 14.805], [0.802, 1.448, 17.47], [4.364, 9.128, 12.055], [10.089, 3.711, 17.945], [9.082, 5.039, 15.245], [10.414, 8.451, 17.778], [0.89, 4.802, 16.082], [3.087, 1.932, 21.473], [8.76, 8.793, 9.741], [2.905, 3.271, 18.003], [8.909, 6.83, 13.389], [2.018, 7.152, 16.693], [9.205, 1.624, 11.984], [4.452, 6.932, 15.173], [6.453, 0.176, 17.198]]}, "run_times": ["melt and quench of 2 cells with the learned potential PET-MAD, 64 runs (168 atoms): 2,013 to 5,289 s each on 4 vCPUs (AMD EPYC, Intel Xeon).", "r²SCAN relaxation, 127 runs (168 atoms): 137 to 1,746 s each on 16 vCPUs (AMD EPYC, Intel Xeon).", "HSE06 single point, 4 runs (168 atoms): 495 to 1,125 s each on 16 vCPUs (AMD EPYC, Intel Xeon).", "r²SCAN relaxation (168 atoms): 643 s on 16 vCPUs (AMD EPYC)."]}